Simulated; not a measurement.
{"material": "amorphous Al₀.₇Si₀.₃N₁.₁ on 4H-SiC", "family": "amorphous insulators on GaN and silicon carbide", "design": {"channel": "4H-SiC", "host": "Al", "guest": "Si", "share": 0.3, "nitrogen": 1}, "what": "one periodic stack of amorphous Al₀.₇Si₀.₃N₁.₁ and 4H-SiC(0001), with two interfaces", "formula": "Al42C120H24N74Si138", "method": "Quenched from the melt with the learned potential PET-MAD, and partly relaxed in r²SCAN with the channel's inner planes held. The barriers use this stack's line-up, HSE06 edges for the channel, and dielectric-dependent PBE0 edges for the vibrating glass. The channel is two mirrored halves, whose backs are capped with hydrogen and face each other across a gap.", "check_against_measurements": {"summary": "Barriers for holes were compared with 18 photoemission values from three groups, mostly of simple oxides on GaN. A change of insulator within one group's values was 0.63 eV off, against 1.03 eV for predicting no change, but among the metal oxides alone it was hardly better than predicting no change. Barriers for electrons failed the same check (1.6 eV off, no better than no change), and oxynitrides, the interface's own dipole and the other properties are unchecked.", "properties": {"barrier for holes": {"bar": "missed, with an error in a change of 0.63 eV, where 0.5 was allowed and predicting no change gives 1.03", "least_change_taken_as_resolved": "0.65 eV"}}, "failed": {"barrier for electrons": "an error in a change of 1.63 eV, against a bar of 0.50 and 1.60 for predicting no change"}}, "known_limit": "Against 12 measured cases on GaN and SiC, ten of this method's conduction edges were within about 0.8 eV, as often high as low. MgO's was about 3 eV too low, and that of an oxide of Al and Ti 1.5 eV too high. So a change in the barrier for electrons between insulators was no better than predicting none.", "caveats": ["By our own rule, a cell is partly crystallised if its cations' strongest Bragg peak is over half a perfect crystal's. Glassy ones have 0.15 to 0.4 of it, and some lie between.", "The hybrid's gaps of these glasses can miss those of real films by about 2 eV either way. Silica's is 9.9 eV against a measured 8.9 (Afanas'ev and Stesmans, 2000), and MgO's barriers on GaN are 2.3 eV for holes and 0.1 for electrons, against a measured 1.2 and 2.8 (Supardan and colleagues, 2019)."], "quench_ps": 13.8, "partly_crystallised": false, "strongest_bragg_peak_of_the_cations": 0.276, "barriers_ev": {"electrons": 0.544, "holes": 0.533}, "r2scan_gap_at_one_k_point_ev": 2.191, "largest_force_left_ev_angstrom": 0.057, "structure_from_learned_potential": {"lattice_angstrom": [[9.228, 5.328, 0.0], [-9.228, 5.328, 0.0], [0.0, 0.0, 44.871]], "sites_fractional": [["Si", 0.9935, 0.4952, 0.6108], ["Si", 0.1647, 0.8316, 0.6109], ["Si", 0.9936, 0.9973, 0.6084], ["Si", 0.1662, 0.3313, 0.6093], ["Si", 0.3238, 0.6612, 0.6113], ["Si", 0.3287, 0.1603, 0.6101], ["Si", 0.4972, 0.4988, 0.6089], ["Si", 0.6622, 0.8263, 0.6121], ["Si", 0.5006, 0.997, 0.613], ["Si", 0.6587, 0.3303, 0.612], ["Si", 0.8325, 0.6616, 0.6122], ["Si", 0.8334, 0.1615, 0.6111], ["C", 0.1605, 0.6626, 0.5968], ["C", 0.3345, 0.9976, 0.597], ["C", 0.1646, 0.1645, 0.5959], ["C", 0.3298, 0.4986, 0.5961], ["C", 0.4952, 0.8277, 0.5981], ["C", 0.4947, 0.3294, 0.5965], ["C", 0.666, 0.664, 0.5969], ["C", 0.8257, 0.9943, 0.5961], ["C", 0.6665, 0.1653, 0.5983], ["C", 0.8281, 0.4945, 0.5971], ["C", 0.9972, 0.8307, 0.5967], ["C", 0.9983, 0.3295, 0.5968], ["Si", 0.1657, 0.6661, 0.5548], ["Si", 0.334, 0.9997, 0.5549], ["Si", 0.1667, 0.1666, 0.5541], ["Si", 0.3326, 0.5001, 0.5542], ["Si", 0.499, 0.8323, 0.5554], ["Si", 0.4995, 0.3325, 0.5545], ["Si", 0.667, 0.6667, 0.5548], ["Si", 0.8312, 0.9987, 0.5544], ["Si", 0.6667, 0.1665, 0.5554], ["Si", 0.8323, 0.499, 0.555], ["Si", 0.9993, 0.8324, 0.5548], ["Si", 0.9995, 0.3325, 0.5545], ["C", 0.1667, 0.5, 0.5407], ["C", 0.3333, 0.8333, 0.5407], ["C", 0.1667, 1.0, 0.5407], ["C", 0.3333, 0.3333, 0.5407], ["C", 0.5, 0.6667, 0.5407], ["C", 0.5, 0.1667, 0.5407], ["C", 0.6667, 0.5, 0.5407], ["C", 0.8333, 0.8333, 0.5407], ["C", 0.6667, 1.0, 0.5407], ["C", 0.8333, 0.3333, 0.5407], ["C", 0.0, 0.6667, 0.5407], ["C", 0.0, 0.1667, 0.5407], ["Si", 0.1667, 0.5, 0.4985], ["Si", 0.3333, 0.8333, 0.4985], ["Si", 0.1667, 1.0, 0.4985], ["Si", 0.3333, 0.3333, 0.4985], ["Si", 0.5, 0.6667, 0.4985], ["Si", 0.5, 0.1667, 0.4985], ["Si", 0.6667, 0.5, 0.4985], ["Si", 0.8333, 0.8333, 0.4985], ["Si", 0.6667, 1.0, 0.4985], ["Si", 0.8333, 0.3333, 0.4985], ["Si", 0.0, 0.6667, 0.4985], ["Si", 0.0, 0.1667, 0.4985], ["C", 0.1667, 0.6667, 0.4844], ["C", 0.3333, 0.0, 0.4844], ["C", 0.1667, 0.1667, 0.4844], ["C", 0.3333, 0.5, 0.4844], ["C", 0.5, 0.8333, 0.4844], ["C", 0.5, 0.3333, 0.4844], ["C", 0.6667, 0.6667, 0.4844], ["C", 0.8333, 0.0, 0.4844], ["C", 0.6667, 0.1667, 0.4844], ["C", 0.8333, 0.5, 0.4844], ["C", 0.0, 0.8333, 0.4844], ["C", 0.0, 0.3333, 0.4844], ["Si", 0.1667, 0.6667, 0.4424], ["Si", 0.3333, 0.0, 0.4424], ["Si", 0.1667, 0.1667, 0.4424], ["Si", 0.3333, 0.5, 0.4424], ["Si", 0.5, 0.8333, 0.4424], ["Si", 0.5, 0.3333, 0.4424], ["Si", 0.6667, 0.6667, 0.4424], ["Si", 0.8333, 0.0, 0.4424], ["Si", 0.6667, 0.1667, 0.4424], ["Si", 0.8333, 0.5, 0.4424], ["Si", 0.0, 0.8333, 0.4424], ["Si", 0.0, 0.3333, 0.4424], ["C", 1.0, 0.5, 0.4285], ["C", 0.1667, 0.8333, 0.4285], ["C", 0.0, 0.0, 0.4285], ["C", 0.1667, 0.3333, 0.4285], ["C", 0.3333, 0.6667, 0.4285], ["C", 0.3333, 0.1667, 0.4285], ["C", 0.5, 0.5, 0.4285], ["C", 0.6667, 0.8333, 0.4285], ["C", 0.5, 1.0, 0.4285], ["C", 0.6667, 0.3333, 0.4285], ["C", 0.8333, 0.6667, 0.4285], ["C", 0.8333, 0.1667, 0.4285], ["Si", 1.0, 0.5, 0.3863], ["Si", 0.1667, 0.8333, 0.3863], ["Si", 0.0, 0.0, 0.3863], ["Si", 0.1667, 0.3333, 0.3863], ["Si", 0.3333, 0.6667, 0.3863], ["Si", 0.3333, 0.1667, 0.3863], ["Si", 0.5, 0.5, 0.3863], ["Si", 0.6667, 0.8333, 0.3863], ["Si", 0.5, 1.0, 0.3863], ["Si", 0.6667, 0.3333, 0.3863], ["Si", 0.8333, 0.6667, 0.3863], ["Si", 0.8333, 0.1667, 0.3863], ["C", 0.1667, 0.6667, 0.3722], ["C", 0.3333, 0.0, 0.3722], ["C", 0.1667, 0.1667, 0.3722], ["C", 0.3333, 0.5, 0.3722], ["C", 0.5, 0.8333, 0.3722], ["C", 0.5, 0.3333, 0.3722], ["C", 0.6667, 0.6667, 0.3722], ["C", 0.8333, 0.0, 0.3722], ["C", 0.6667, 0.1667, 0.3722], ["C", 0.8333, 0.5, 0.3722], ["C", 0.0, 0.8333, 0.3722], ["C", 0.0, 0.3333, 0.3722], ["H", 0.1667, 0.6667, 0.3484], ["H", 0.3333, 0.0, 0.3484], ["H", 0.1667, 0.1667, 0.3484], ["H", 0.3333, 0.5, 0.3484], ["H", 0.5, 0.8333, 0.3484], ["H", 0.5, 0.3333, 0.3484], ["H", 0.6667, 0.6667, 0.3484], ["H", 0.8333, 0.0, 0.3484], ["H", 0.6667, 0.1667, 0.3484], ["H", 0.8333, 0.5, 0.3484], ["H", 0.0, 0.8333, 0.3484], ["H", 0.0, 0.3333, 0.3484], ["Si", 0.0045, 0.5098, 0.0013], ["Si", 0.1724, 0.8422, 0.0011], ["Si", 0.0094, 0.0101, 0.9984], ["Si", 0.1711, 0.3426, 0.0003], ["Si", 0.3398, 0.6747, 0.0004], ["Si", 0.3415, 0.1739, 0.9994], ["Si", 0.5055, 0.5124, 0.0006], ["Si", 0.6744, 0.8448, 0.0008], ["Si", 0.5059, 0.0021, 0.9963], ["Si", 0.672, 0.3387, 0.9977], ["Si", 0.8365, 0.6739, 0.0006], ["Si", 0.8441, 0.1789, 0.9994], ["C", 0.1717, 0.6746, 0.0146], ["C", 0.3428, 0.008, 0.0132], ["C", 0.174, 0.1743, 0.0132], ["C", 0.3375, 0.5064, 0.0147], ["C", 0.5062, 0.8416, 0.0141], ["C", 0.5061, 0.3413, 0.0127], ["C", 0.6707, 0.6759, 0.0151], ["C", 0.8432, 0.0106, 0.0133], ["C", 0.6704, 0.1707, 0.012], ["C", 0.8348, 0.5043, 0.0138], ["C", 0.0046, 0.8419, 0.0142], ["C", 0.0055, 0.3424, 0.0148], ["Si", 0.1673, 0.6679, 0.0563], ["Si", 0.3359, 0.0016, 0.0556], ["Si", 0.1677, 0.1674, 0.0557], ["Si", 0.334, 0.501, 0.0563], ["Si", 0.5011, 0.8354, 0.0559], ["Si", 0.5011, 0.3344, 0.0556], ["Si", 0.6669, 0.6681, 0.0564], ["Si", 0.8354, 0.0017, 0.0558], ["Si", 0.6668, 0.167, 0.055], ["Si", 0.833, 0.5001, 0.0559], ["Si", 0.0005, 0.835, 0.056], ["Si", 0.0007, 0.3346, 0.0564], ["C", 0.1667, 0.5, 0.07], ["C", 0.3333, 0.8333, 0.07], ["C", 0.1667, 1.0, 0.07], ["C", 0.3333, 0.3333, 0.07], ["C", 0.5, 0.6667, 0.07], ["C", 0.5, 0.1667, 0.07], ["C", 0.6667, 0.5, 0.07], ["C", 0.8333, 0.8333, 0.07], ["C", 0.6667, 1.0, 0.07], ["C", 0.8333, 0.3333, 0.07], ["C", 0.0, 0.6667, 0.07], ["C", 0.0, 0.1667, 0.07], ["Si", 0.1667, 0.5, 0.1122], ["Si", 0.3333, 0.8333, 0.1122], ["Si", 0.1667, 1.0, 0.1122], ["Si", 0.3333, 0.3333, 0.1122], ["Si", 0.5, 0.6667, 0.1122], ["Si", 0.5, 0.1667, 0.1122], ["Si", 0.6667, 0.5, 0.1122], ["Si", 0.8333, 0.8333, 0.1122], ["Si", 0.6667, 1.0, 0.1122], ["Si", 0.8333, 0.3333, 0.1122], ["Si", 0.0, 0.6667, 0.1122], ["Si", 0.0, 0.1667, 0.1122], ["C", 0.1667, 0.6667, 0.1263], ["C", 0.3333, 0.0, 0.1263], ["C", 0.1667, 0.1667, 0.1263], ["C", 0.3333, 0.5, 0.1263], ["C", 0.5, 0.8333, 0.1263], ["C", 0.5, 0.3333, 0.1263], ["C", 0.6667, 0.6667, 0.1263], ["C", 0.8333, 0.0, 0.1263], ["C", 0.6667, 0.1667, 0.1263], ["C", 0.8333, 0.5, 0.1263], ["C", 0.0, 0.8333, 0.1263], ["C", 0.0, 0.3333, 0.1263], ["Si", 0.1667, 0.6667, 0.1684], ["Si", 0.3333, 0.0, 0.1684], ["Si", 0.1667, 0.1667, 0.1684], ["Si", 0.3333, 0.5, 0.1684], ["Si", 0.5, 0.8333, 0.1684], ["Si", 0.5, 0.3333, 0.1684], ["Si", 0.6667, 0.6667, 0.1684], ["Si", 0.8333, 0.0, 0.1684], ["Si", 0.6667, 0.1667, 0.1684], ["Si", 0.8333, 0.5, 0.1684], ["Si", 0.0, 0.8333, 0.1684], ["Si", 0.0, 0.3333, 0.1684], ["C", 1.0, 0.5, 0.1822], ["C", 0.1667, 0.8333, 0.1822], ["C", 0.0, 0.0, 0.1822], ["C", 0.1667, 0.3333, 0.1822], ["C", 0.3333, 0.6667, 0.1822], ["C", 0.3333, 0.1667, 0.1822], ["C", 0.5, 0.5, 0.1822], ["C", 0.6667, 0.8333, 0.1822], ["C", 0.5, 1.0, 0.1822], ["C", 0.6667, 0.3333, 0.1822], ["C", 0.8333, 0.6667, 0.1822], ["C", 0.8333, 0.1667, 0.1822], ["Si", 1.0, 0.5, 0.2245], ["Si", 0.1667, 0.8333, 0.2245], ["Si", 0.0, 0.0, 0.2245], ["Si", 0.1667, 0.3333, 0.2245], ["Si", 0.3333, 0.6667, 0.2245], ["Si", 0.3333, 0.1667, 0.2245], ["Si", 0.5, 0.5, 0.2245], ["Si", 0.6667, 0.8333, 0.2245], ["Si", 0.5, 1.0, 0.2245], ["Si", 0.6667, 0.3333, 0.2245], ["Si", 0.8333, 0.6667, 0.2245], ["Si", 0.8333, 0.1667, 0.2245], ["C", 0.1667, 0.6667, 0.2385], ["C", 0.3333, 0.0, 0.2385], ["C", 0.1667, 0.1667, 0.2385], ["C", 0.3333, 0.5, 0.2385], ["C", 0.5, 0.8333, 0.2385], ["C", 0.5, 0.3333, 0.2385], ["C", 0.6667, 0.6667, 0.2385], ["C", 0.8333, 0.0, 0.2385], ["C", 0.6667, 0.1667, 0.2385], ["C", 0.8333, 0.5, 0.2385], ["C", 0.0, 0.8333, 0.2385], ["C", 0.0, 0.3333, 0.2385], ["H", 0.1667, 0.6667, 0.2624], ["H", 0.3333, 0.0, 0.2624], ["H", 0.1667, 0.1667, 0.2624], ["H", 0.3333, 0.5, 0.2624], ["H", 0.5, 0.8333, 0.2624], ["H", 0.5, 0.3333, 0.2624], ["H", 0.6667, 0.6667, 0.2624], ["H", 0.8333, 0.0, 0.2624], ["H", 0.6667, 0.1667, 0.2624], ["H", 0.8333, 0.5, 0.2624], ["H", 0.0, 0.8333, 0.2624], ["H", 0.0, 0.3333, 0.2624], ["N", 0.8776, 0.7007, 0.7572], ["N", 0.4468, 0.3363, 0.6939], ["N", 0.0588, 0.6946, 0.7993], ["N", 0.3872, 0.8127, 0.8088], ["N", 0.3703, 0.4013, 0.9086], ["N", 0.7403, 0.2456, 0.7024], ["Al", 0.6707, 0.9878, 0.6694], ["N", 0.0128, 0.5103, 0.9623], ["N", 0.7604, 0.5311, 0.9117], ["N", 0.8285, 0.6541, 0.6501], ["Al", 0.4528, 0.5728, 0.8866], ["N", 0.9263, 0.0056, 0.7532], ["Si", 0.6212, 0.1519, 0.8747], ["N", 0.3168, 0.1612, 0.6497], ["Al", 0.0681, 0.728, 0.841], ["Al", 0.2632, 0.627, 0.7196], ["Al", 0.8664, 0.4054, 0.8437], ["N", 0.1659, 0.3454, 0.9619], ["Al", 0.5072, 0.168, 0.9407], ["N", 0.3066, 0.6436, 0.6509], ["N", 0.0044, 0.8655, 0.6926], ["N", 0.8777, 0.1375, 0.7957], ["Al", 0.3295, 0.8588, 0.6705], ["N", 0.171, 0.8422, 0.6486], ["N", 0.5343, 0.7679, 0.9048], ["Al", 0.1203, 0.4251, 0.8388], ["N", 0.0655, 0.5545, 0.8528], ["Al", 0.1865, 0.6911, 0.9489], ["N", 0.7276, 0.078, 0.898], ["N", 0.1811, 0.8502, 0.9631], ["Si", 0.1817, 0.9946, 0.9478], ["N", 0.847, 0.9044, 0.91], ["Al", 0.7869, 0.0714, 0.8342], ["Si", 0.4036, 0.9625, 0.8254], ["N", 0.9897, 0.4773, 0.6494], ["N", 0.1639, 0.0011, 0.9101], ["N", 0.1753, 0.9482, 0.7453], ["Si", 0.9409, 0.325, 0.7864], ["N", 0.5931, 0.4973, 0.7484], ["N", 0.023, 0.9992, 0.9581], ["Si", 0.0197, 0.3537, 0.949], ["Al", 0.9242, 0.2316, 0.8892], ["Al", 0.261, 0.1106, 0.8203], ["N", 0.7129, 0.6427, 0.803], ["Si", 0.0232, 0.0336, 0.9124], ["Al", 0.7481, 0.7199, 0.8408], ["N", 0.4126, 0.0156, 0.7051], ["N", 0.4232, 0.1127, 0.8055], ["Al", 0.8287, 0.8048, 0.6713], ["Si", 0.3478, 0.3295, 0.6634], ["Al", 0.5956, 0.0731, 0.7217], ["Si", 0.7109, 0.9009, 0.8883], ["N", 0.9308, 0.3007, 0.7475], ["Si", 0.7637, 0.5979, 0.7297], ["N", 0.8453, 0.1596, 0.6515], ["Al", 0.664, 0.5185, 0.9458], ["Al", 0.8008, 0.0802, 0.7527], ["N", 0.4861, 0.4937, 0.6477], ["N", 0.3133, 0.7606, 0.7516], ["N", 0.7063, 0.6718, 0.7011], ["N", 0.8659, 0.5339, 0.7094], ["Al", 0.658, 0.5052, 0.6698], ["Al", 0.1156, 0.5672, 0.8913], ["Al", 0.4312, 0.4452, 0.7244], ["Al", 0.608, 0.7604, 0.7216], ["Al", 0.5072, 0.6987, 0.9469], ["Al", 0.8381, 0.8337, 0.9478], ["N", 0.6589, 0.8193, 0.6516], ["N", 0.6667, 0.3442, 0.9577], ["Al", 0.8523, 0.4552, 0.9342], ["N", 0.7441, 0.8912, 0.8515], ["N", 0.6717, 0.9535, 0.7104], ["N", 0.7025, 0.3355, 0.8673], ["N", 0.1295, 0.4456, 0.7962], ["N", 0.2809, 0.4537, 0.86], ["Al", 0.0577, 0.8352, 0.7752], ["N", 0.8224, 0.6704, 0.9634], ["N", 0.175, 0.2021, 0.7979], ["N", 0.0901, 0.4493, 0.7019], ["N", 0.5016, 0.5202, 0.9612], ["N", 0.5086, 0.9957, 0.6516], ["Al", 0.0144, 0.6979, 0.6833], ["Al", 0.4807, 0.1802, 0.6771], ["Al", 0.8061, 0.3133, 0.6644], ["N", 0.6013, 0.0706, 0.839], ["N", 0.5243, 0.0122, 0.9553], ["N", 0.4161, 0.4725, 0.8], ["Al", 0.6148, 0.1797, 0.7972], ["N", 0.8629, 0.1978, 0.9607], ["Al", 0.0445, 0.99, 0.7239], ["N", 0.9268, 0.2639, 0.8492], ["Si", 0.2704, 0.881, 0.7284], ["N", 0.606, 0.7583, 0.7648], ["N", 0.3449, 0.6845, 0.9628], ["Al", 0.2949, 0.0504, 0.879], ["N", 0.1691, 0.3317, 0.651], ["N", 0.982, 0.3959, 0.9129], ["N", 0.8643, 0.6336, 0.8508], ["Si", 0.2496, 0.3745, 0.7837], ["N", 0.9916, 0.0102, 0.6463], ["N", 0.5889, 0.5523, 0.8628], ["Al", 0.4205, 0.8772, 0.9147], ["Si", 0.1425, 0.4874, 0.6644], ["Al", 0.4798, 0.6525, 0.6663], ["N", 0.4675, 0.0768, 0.8987], ["Al", 0.3302, 0.3543, 0.9465], ["N", 0.6173, 0.0603, 0.7638], ["Al", 0.8085, 0.8127, 0.7769], ["N", 0.2346, 0.7295, 0.9096], ["N", 0.8131, 0.3738, 0.8003], ["Al", 0.4272, 0.422, 0.839], ["Si", 0.7245, 0.5088, 0.8752], ["N", 0.6823, 0.8568, 0.9617], ["N", 0.1984, 0.744, 0.7006], ["Si", 0.5686, 0.5801, 0.7796], ["N", 0.2421, 0.9251, 0.8459], ["Al", 0.8507, 0.5812, 0.7945], ["Al", 0.709, 0.0394, 0.9435], ["Si", 0.8912, 0.3891, 0.7181], ["Al", 0.4946, 0.8537, 0.7739], ["N", 0.9762, 0.914, 0.8032], ["Al", 0.1352, 0.9825, 0.6636], ["N", 0.3372, 0.1681, 0.9588], ["N", 0.2606, 0.3892, 0.746], ["Si", 0.2455, 0.3009, 0.8821], ["N", 0.0713, 0.1918, 0.896], ["N", 0.6491, 0.3304, 0.6512], ["N", 0.4266, 0.6178, 0.706], ["N", 0.3128, 0.2192, 0.8574], ["Al", 0.0931, 0.3034, 0.7249], ["Si", 0.0071, 0.1584, 0.665], ["Al", 0.2174, 0.6763, 0.79], ["Si", 0.0032, 0.0732, 0.7892], ["N", 0.0611, 0.1531, 0.7001]]}, "structure_after_r2scan": {"lattice_angstrom": [[9.228, 5.328, 0.0], [-9.228, 5.328, 0.0], [0.0, 0.0, 44.871]], "sites_fractional": [["Si", 0.992, 0.4939, 0.6109], ["Si", 0.1629, 0.8301, 0.6108], ["Si", 0.992, 0.9958, 0.6085], ["Si", 0.1646, 0.3296, 0.6093], ["Si", 0.3221, 0.6593, 0.6113], ["Si", 0.3266, 0.1586, 0.61], ["Si", 0.4954, 0.4967, 0.609], ["Si", 0.6607, 0.8244, 0.6121], ["Si", 0.4985, 0.9954, 0.613], ["Si", 0.6573, 0.3287, 0.612], ["Si", 0.8309, 0.6599, 0.6123], ["Si", 0.8318, 0.1597, 0.611], ["C", 0.1592, 0.6613, 0.5968], ["C", 0.3328, 0.9962, 0.597], ["C", 0.1628, 0.1631, 0.5959], ["C", 0.3286, 0.497, 0.5962], ["C", 0.4939, 0.8264, 0.5982], ["C", 0.4933, 0.3279, 0.5966], ["C", 0.6645, 0.6622, 0.597], ["C", 0.8244, 0.9929, 0.5962], ["C", 0.6648, 0.1637, 0.5984], ["C", 0.8268, 0.4932, 0.5971], ["C", 0.9955, 0.8292, 0.5967], ["C", 0.9969, 0.3283, 0.5969], ["Si", 0.1653, 0.6658, 0.5548], ["Si", 0.3338, 0.9995, 0.5549], ["Si", 0.1664, 0.1664, 0.5541], ["Si", 0.3324, 0.4997, 0.5542], ["Si", 0.4987, 0.8319, 0.5554], ["Si", 0.4992, 0.3322, 0.5545], ["Si", 0.6668, 0.6663, 0.5549], ["Si", 0.8309, 0.9983, 0.5544], ["Si", 0.6665, 0.1662, 0.5554], ["Si", 0.8321, 0.4988, 0.555], ["Si", 0.9989, 0.832, 0.5548], ["Si", 0.9993, 0.3322, 0.5546], ["C", 0.1667, 0.5, 0.5407], ["C", 0.3333, 0.8333, 0.5407], ["C", 0.1667, 1.0, 0.5407], ["C", 0.3333, 0.3333, 0.5407], ["C", 0.5, 0.6667, 0.5407], ["C", 0.5, 0.1667, 0.5407], ["C", 0.6667, 0.5, 0.5407], ["C", 0.8333, 0.8333, 0.5407], ["C", 0.6667, 1.0, 0.5407], ["C", 0.8333, 0.3333, 0.5407], ["C", 0.0, 0.6667, 0.5407], ["C", 0.0, 0.1667, 0.5407], ["Si", 0.1667, 0.5, 0.4985], ["Si", 0.3333, 0.8333, 0.4985], ["Si", 0.1667, 1.0, 0.4985], ["Si", 0.3333, 0.3333, 0.4985], ["Si", 0.5, 0.6667, 0.4985], ["Si", 0.5, 0.1667, 0.4985], ["Si", 0.6667, 0.5, 0.4985], ["Si", 0.8333, 0.8333, 0.4985], ["Si", 0.6667, 1.0, 0.4985], ["Si", 0.8333, 0.3333, 0.4985], ["Si", 0.0, 0.6667, 0.4985], ["Si", 0.0, 0.1667, 0.4985], ["C", 0.1667, 0.6667, 0.4844], ["C", 0.3333, 0.0, 0.4844], ["C", 0.1667, 0.1667, 0.4844], ["C", 0.3333, 0.5, 0.4844], ["C", 0.5, 0.8333, 0.4844], ["C", 0.5, 0.3333, 0.4844], ["C", 0.6667, 0.6667, 0.4844], ["C", 0.8333, 0.0, 0.4844], ["C", 0.6667, 0.1667, 0.4844], ["C", 0.8333, 0.5, 0.4844], ["C", 0.0, 0.8333, 0.4844], ["C", 0.0, 0.3333, 0.4844], ["Si", 0.1667, 0.6667, 0.4424], ["Si", 0.3333, 0.0, 0.4424], ["Si", 0.1667, 0.1667, 0.4424], ["Si", 0.3333, 0.5, 0.4424], ["Si", 0.5, 0.8333, 0.4424], ["Si", 0.5, 0.3333, 0.4424], ["Si", 0.6667, 0.6667, 0.4424], ["Si", 0.8333, 0.0, 0.4424], ["Si", 0.6667, 0.1667, 0.4424], ["Si", 0.8333, 0.5, 0.4424], ["Si", 0.0, 0.8333, 0.4424], ["Si", 0.0, 0.3333, 0.4424], ["C", 1.0, 0.5, 0.4285], ["C", 0.1667, 0.8333, 0.4285], ["C", 0.0, 0.0, 0.4285], ["C", 0.1667, 0.3333, 0.4285], ["C", 0.3333, 0.6667, 0.4285], ["C", 0.3333, 0.1667, 0.4285], ["C", 0.5, 0.5, 0.4285], ["C", 0.6667, 0.8333, 0.4285], ["C", 0.5, 1.0, 0.4285], ["C", 0.6667, 0.3333, 0.4285], ["C", 0.8333, 0.6667, 0.4285], ["C", 0.8333, 0.1667, 0.4285], ["Si", 1.0, 0.5, 0.3863], ["Si", 0.1667, 0.8333, 0.3863], ["Si", 0.0, 0.0, 0.3863], ["Si", 0.1667, 0.3333, 0.3863], ["Si", 0.3333, 0.6667, 0.3863], ["Si", 0.3333, 0.1667, 0.3863], ["Si", 0.5, 0.5, 0.3863], ["Si", 0.6667, 0.8333, 0.3863], ["Si", 0.5, 1.0, 0.3863], ["Si", 0.6667, 0.3333, 0.3863], ["Si", 0.8333, 0.6667, 0.3863], ["Si", 0.8333, 0.1667, 0.3863], ["C", 0.1667, 0.6667, 0.3722], ["C", 0.3333, 0.0, 0.3722], ["C", 0.1667, 0.1667, 0.3722], ["C", 0.3333, 0.5, 0.3722], ["C", 0.5, 0.8333, 0.3722], ["C", 0.5, 0.3333, 0.3722], ["C", 0.6667, 0.6667, 0.3722], ["C", 0.8333, 0.0, 0.3722], ["C", 0.6667, 0.1667, 0.3722], ["C", 0.8333, 0.5, 0.3722], ["C", 0.0, 0.8333, 0.3722], ["C", 0.0, 0.3333, 0.3722], ["H", 0.1667, 0.6667, 0.3484], ["H", 0.3333, 0.0, 0.3484], ["H", 0.1667, 0.1667, 0.3484], ["H", 0.3333, 0.5, 0.3484], ["H", 0.5, 0.8333, 0.3484], ["H", 0.5, 0.3333, 0.3484], ["H", 0.6667, 0.6667, 0.3484], ["H", 0.8333, 0.0, 0.3484], ["H", 0.6667, 0.1667, 0.3484], ["H", 0.8333, 0.5, 0.3484], ["H", 0.0, 0.8333, 0.3484], ["H", 0.0, 0.3333, 0.3484], ["Si", 0.0031, 0.5067, 0.0014], ["Si", 0.1712, 0.839, 0.0011], ["Si", 0.0079, 0.0064, 0.9985], ["Si", 0.1699, 0.3398, 0.0004], ["Si", 0.3389, 0.6719, 0.0004], ["Si", 0.3396, 0.1703, 0.9996], ["Si", 0.5043, 0.5091, 0.0007], ["Si", 0.6728, 0.8415, 0.0008], ["Si", 0.5053, 0.9997, 0.9966], ["Si", 0.6707, 0.3356, 0.998], ["Si", 0.8352, 0.6706, 0.0006], ["Si", 0.8425, 0.1756, 0.9995], ["C", 0.1707, 0.6718, 0.0145], ["C", 0.3413, 0.0053, 0.0133], ["C", 0.1725, 0.1715, 0.0131], ["C", 0.3364, 0.5038, 0.0147], ["C", 0.5052, 0.8388, 0.0141], ["C", 0.5048, 0.3384, 0.0127], ["C", 0.6696, 0.6731, 0.015], ["C", 0.8417, 0.0075, 0.0133], ["C", 0.67, 0.1686, 0.0122], ["C", 0.8343, 0.5019, 0.0139], ["C", 0.0035, 0.8388, 0.0142], ["C", 0.0045, 0.3397, 0.0148], ["Si", 0.1673, 0.6674, 0.0563], ["Si", 0.3356, 0.0011, 0.0557], ["Si", 0.1674, 0.1669, 0.0557], ["Si", 0.3338, 0.5006, 0.0563], ["Si", 0.5008, 0.8348, 0.056], ["Si", 0.5008, 0.3339, 0.0556], ["Si", 0.6666, 0.6677, 0.0564], ["Si", 0.8351, 0.0011, 0.0558], ["Si", 0.6666, 0.1665, 0.0552], ["Si", 0.8328, 0.4996, 0.056], ["Si", 0.0002, 0.8344, 0.056], ["Si", 0.0005, 0.3341, 0.0564], ["C", 0.1667, 0.5, 0.07], ["C", 0.3333, 0.8333, 0.07], ["C", 0.1667, 1.0, 0.07], ["C", 0.3333, 0.3333, 0.07], ["C", 0.5, 0.6667, 0.07], ["C", 0.5, 0.1667, 0.07], ["C", 0.6667, 0.5, 0.07], ["C", 0.8333, 0.8333, 0.07], ["C", 0.6667, 1.0, 0.07], ["C", 0.8333, 0.3333, 0.07], ["C", 0.0, 0.6667, 0.07], ["C", 0.0, 0.1667, 0.07], ["Si", 0.1667, 0.5, 0.1122], ["Si", 0.3333, 0.8333, 0.1122], ["Si", 0.1667, 1.0, 0.1122], ["Si", 0.3333, 0.3333, 0.1122], ["Si", 0.5, 0.6667, 0.1122], ["Si", 0.5, 0.1667, 0.1122], ["Si", 0.6667, 0.5, 0.1122], ["Si", 0.8333, 0.8333, 0.1122], ["Si", 0.6667, 1.0, 0.1122], ["Si", 0.8333, 0.3333, 0.1122], ["Si", 0.0, 0.6667, 0.1122], ["Si", 0.0, 0.1667, 0.1122], ["C", 0.1667, 0.6667, 0.1263], ["C", 0.3333, 0.0, 0.1263], ["C", 0.1667, 0.1667, 0.1263], ["C", 0.3333, 0.5, 0.1263], ["C", 0.5, 0.8333, 0.1263], ["C", 0.5, 0.3333, 0.1263], ["C", 0.6667, 0.6667, 0.1263], ["C", 0.8333, 0.0, 0.1263], ["C", 0.6667, 0.1667, 0.1263], ["C", 0.8333, 0.5, 0.1263], ["C", 0.0, 0.8333, 0.1263], ["C", 0.0, 0.3333, 0.1263], ["Si", 0.1667, 0.6667, 0.1684], ["Si", 0.3333, 0.0, 0.1684], ["Si", 0.1667, 0.1667, 0.1684], ["Si", 0.3333, 0.5, 0.1684], ["Si", 0.5, 0.8333, 0.1684], ["Si", 0.5, 0.3333, 0.1684], ["Si", 0.6667, 0.6667, 0.1684], ["Si", 0.8333, 0.0, 0.1684], ["Si", 0.6667, 0.1667, 0.1684], ["Si", 0.8333, 0.5, 0.1684], ["Si", 0.0, 0.8333, 0.1684], ["Si", 0.0, 0.3333, 0.1684], ["C", 1.0, 0.5, 0.1822], ["C", 0.1667, 0.8333, 0.1822], ["C", 0.0, 0.0, 0.1822], ["C", 0.1667, 0.3333, 0.1822], ["C", 0.3333, 0.6667, 0.1822], ["C", 0.3333, 0.1667, 0.1822], ["C", 0.5, 0.5, 0.1822], ["C", 0.6667, 0.8333, 0.1822], ["C", 0.5, 1.0, 0.1822], ["C", 0.6667, 0.3333, 0.1822], ["C", 0.8333, 0.6667, 0.1822], ["C", 0.8333, 0.1667, 0.1822], ["Si", 1.0, 0.5, 0.2245], ["Si", 0.1667, 0.8333, 0.2245], ["Si", 0.0, 0.0, 0.2245], ["Si", 0.1667, 0.3333, 0.2245], ["Si", 0.3333, 0.6667, 0.2245], ["Si", 0.3333, 0.1667, 0.2245], ["Si", 0.5, 0.5, 0.2245], ["Si", 0.6667, 0.8333, 0.2245], ["Si", 0.5, 1.0, 0.2245], ["Si", 0.6667, 0.3333, 0.2245], ["Si", 0.8333, 0.6667, 0.2245], ["Si", 0.8333, 0.1667, 0.2245], ["C", 0.1667, 0.6667, 0.2385], ["C", 0.3333, 0.0, 0.2385], ["C", 0.1667, 0.1667, 0.2385], ["C", 0.3333, 0.5, 0.2385], ["C", 0.5, 0.8333, 0.2385], ["C", 0.5, 0.3333, 0.2385], ["C", 0.6667, 0.6667, 0.2385], ["C", 0.8333, 0.0, 0.2385], ["C", 0.6667, 0.1667, 0.2385], ["C", 0.8333, 0.5, 0.2385], ["C", 0.0, 0.8333, 0.2385], ["C", 0.0, 0.3333, 0.2385], ["H", 0.1667, 0.6667, 0.2624], ["H", 0.3333, 0.0, 0.2624], ["H", 0.1667, 0.1667, 0.2624], ["H", 0.3333, 0.5, 0.2624], ["H", 0.5, 0.8333, 0.2624], ["H", 0.5, 0.3333, 0.2624], ["H", 0.6667, 0.6667, 0.2624], ["H", 0.8333, 0.0, 0.2624], ["H", 0.6667, 0.1667, 0.2624], ["H", 0.8333, 0.5, 0.2624], ["H", 0.0, 0.8333, 0.2624], ["H", 0.0, 0.3333, 0.2624], ["N", 0.8742, 0.6935, 0.7572], ["N", 0.4457, 0.3314, 0.6938], ["N", 0.0541, 0.6859, 0.7991], ["N", 0.3836, 0.8038, 0.8091], ["N", 0.3666, 0.3932, 0.9086], ["N", 0.7385, 0.2398, 0.7025], ["Al", 0.6672, 0.9838, 0.6693], ["N", 0.0111, 0.5054, 0.9622], ["N", 0.7557, 0.5227, 0.9118], ["N", 0.8271, 0.6507, 0.6504], ["Al", 0.4492, 0.5652, 0.8867], ["N", 0.9205, 0.9975, 0.753], ["Si", 0.618, 0.1443, 0.8746], ["N", 0.3139, 0.1582, 0.6497], ["Al", 0.0624, 0.7196, 0.8408], ["Al", 0.2595, 0.6225, 0.7196], ["Al", 0.8624, 0.3968, 0.8434], ["N", 0.1641, 0.3408, 0.9618], ["Al", 0.5058, 0.1631, 0.941], ["N", 0.3041, 0.6408, 0.651], ["N", 0.0012, 0.8617, 0.6924], ["N", 0.8757, 0.1322, 0.7956], ["Al", 0.3259, 0.8547, 0.6706], ["N", 0.1677, 0.8393, 0.6487], ["N", 0.5309, 0.7612, 0.9047], ["Al", 0.1166, 0.4178, 0.8388], ["N", 0.0603, 0.5462, 0.8527], ["Al", 0.1847, 0.6855, 0.949], ["N", 0.7246, 0.0712, 0.898], ["N", 0.1802, 0.8459, 0.963], ["Si", 0.1799, 0.9897, 0.9477], ["N", 0.8444, 0.8976, 0.91], ["Al", 0.7845, 0.0647, 0.8341], ["Si", 0.3989, 0.954, 0.8254], ["N", 0.9874, 0.4757, 0.6497], ["N", 0.1619, 0.9961, 0.9101], ["N", 0.1702, 0.9413, 0.7454], ["Si", 0.9386, 0.319, 0.7864], ["N", 0.5902, 0.491, 0.7484], ["N", 0.021, 0.9934, 0.9581], ["Si", 0.0173, 0.3481, 0.9491], ["Al", 0.9209, 0.2247, 0.889], ["Al", 0.2596, 0.1053, 0.8201], ["N", 0.7088, 0.6342, 0.803], ["Si", 0.0206, 0.0271, 0.9125], ["Al", 0.7434, 0.7115, 0.8408], ["N", 0.4087, 0.0099, 0.7051], ["N", 0.42, 0.1047, 0.8054], ["Al", 0.8251, 0.8015, 0.6714], ["Si", 0.3459, 0.3258, 0.6636], ["Al", 0.5916, 0.0668, 0.722], ["Si", 0.7081, 0.8941, 0.8883], ["N", 0.9285, 0.2962, 0.7476], ["Si", 0.7606, 0.5923, 0.7296], ["N", 0.8426, 0.1568, 0.6516], ["Al", 0.6613, 0.5125, 0.946], ["Al", 0.7975, 0.0743, 0.7533], ["N", 0.4831, 0.4902, 0.6478], ["N", 0.3089, 0.7551, 0.7515], ["N", 0.7032, 0.6674, 0.7013], ["N", 0.8624, 0.5281, 0.7094], ["Al", 0.6544, 0.5007, 0.6702], ["Al", 0.1095, 0.5599, 0.8912], ["Al", 0.4279, 0.4379, 0.7246], ["Al", 0.6028, 0.7536, 0.7218], ["Al", 0.5051, 0.6932, 0.9469], ["Al", 0.8354, 0.8282, 0.9478], ["N", 0.6568, 0.8158, 0.6517], ["N", 0.665, 0.3395, 0.958], ["Al", 0.8486, 0.448, 0.9344], ["N", 0.742, 0.8847, 0.8515], ["N", 0.6649, 0.9456, 0.7101], ["N", 0.6997, 0.3285, 0.8673], ["N", 0.1266, 0.4387, 0.7962], ["N", 0.2771, 0.4458, 0.8601], ["Al", 0.0535, 0.8271, 0.7751], ["N", 0.8204, 0.6655, 0.9633], ["N", 0.171, 0.1936, 0.7977], ["N", 0.0856, 0.4449, 0.7021], ["N", 0.4995, 0.5155, 0.9612], ["N", 0.5054, 0.9946, 0.6518], ["Al", 0.0095, 0.6925, 0.6821], ["Al", 0.479, 0.1729, 0.6763], ["Al", 0.8037, 0.3104, 0.6645], ["N", 0.5983, 0.063, 0.8391], ["N", 0.5238, 0.009, 0.9558], ["N", 0.4125, 0.4628, 0.8001], ["Al", 0.6112, 0.1716, 0.7973], ["N", 0.8609, 0.1928, 0.9608], ["Al", 0.0409, 0.9836, 0.724], ["N", 0.9243, 0.2563, 0.8491], ["Si", 0.2659, 0.8755, 0.7283], ["N", 0.6015, 0.7506, 0.7649], ["N", 0.3436, 0.6805, 0.9627], ["Al", 0.2917, 0.0432, 0.8788], ["N", 0.1669, 0.3295, 0.6512], ["N", 0.9775, 0.3886, 0.9129], ["N", 0.8614, 0.6291, 0.8515], ["Si", 0.246, 0.3664, 0.7838], ["N", 0.9896, 0.0083, 0.6465], ["N", 0.5849, 0.5446, 0.8627], ["Al", 0.4168, 0.8685, 0.9139], ["Si", 0.1399, 0.485, 0.6646], ["Al", 0.4767, 0.6488, 0.6663], ["N", 0.4646, 0.0693, 0.8988], ["Al", 0.3281, 0.348, 0.9465], ["N", 0.6138, 0.0526, 0.764], ["Al", 0.8042, 0.8043, 0.7767], ["N", 0.2301, 0.7213, 0.9094], ["N", 0.8097, 0.3666, 0.8002], ["Al", 0.4229, 0.4146, 0.8392], ["Si", 0.7217, 0.5023, 0.8752], ["N", 0.6805, 0.8526, 0.9616], ["N", 0.1941, 0.7382, 0.7004], ["Si", 0.5646, 0.5716, 0.7797], ["N", 0.2384, 0.9173, 0.8458], ["Al", 0.8464, 0.573, 0.7941], ["Al", 0.7064, 0.0345, 0.9436], ["Si", 0.8893, 0.3842, 0.718], ["Al", 0.4905, 0.847, 0.7739], ["N", 0.9712, 0.9059, 0.803], ["Al", 0.1324, 0.9796, 0.6636], ["N", 0.3347, 0.1633, 0.9589], ["N", 0.2576, 0.3832, 0.7461], ["Si", 0.2421, 0.293, 0.8821], ["N", 0.0676, 0.1847, 0.8959], ["N", 0.647, 0.3271, 0.6512], ["N", 0.4212, 0.61, 0.706], ["N", 0.3092, 0.2117, 0.8574], ["Al", 0.0905, 0.2996, 0.7252], ["Si", 0.0046, 0.1559, 0.6652], ["Al", 0.2133, 0.6688, 0.7901], ["Si", 0.999, 0.0649, 0.789], ["N", 0.0577, 0.1496, 0.7002]]}, "definitions": "The barrier for holes is the channel's valence edge less the insulator's, and that for electrons is the insulator's conduction edge less the channel's. By our own rule, the glass's valence edge passes over one filled level for every 20 anions, which in oxides usually puts it 0.2 to 0.7 eV under the highest, and with nitrogen can put it further. Its conduction edge passes over up to as many empty levels that are spread over fewer than ten atoms.", "run_times": ["r²SCAN and HSE06 on the channel's crystal (8 atoms): 8 s on 16 vCPUs (Intel Xeon).", "melt, quench and vibrations of the glass with PET-MAD, 6 runs (147 atoms): 3,031 to 4,917 s each on 4 vCPUs (AMD EPYC, Intel Xeon).", "r²SCAN relaxation of the glass in the DFT code, 6 runs (147 atoms): 111 to 225 s each on 16 vCPUs (AMD EPYC, Intel Xeon).", "levels of the glass in the DFT code, once with HSE06 and twice with dielectric-dependent PBE0, 6 runs (147 atoms): 266 to 1,274 s each on 16 vCPUs (Intel Xeon).", "melt and quench of the insulator on the channel with PET-MAD, 10 runs (302 atoms): 740 to 1,794 s each on 16 vCPUs (AMD EPYC, Intel Xeon).", "r²SCAN relaxation of the stack in the DFT code, 10 runs (398 atoms): 158 to 605 s each on 16 vCPUs (AMD EPYC, Intel Xeon)."]}